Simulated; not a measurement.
{"formula": "CdIn4As4S", "space_group": "R3m", "property": "point defect", "of": {"defect": "Y on Cd's site"}, "method": {"name": "HSE06 supercell at one k-point, with the atoms held where r²SCAN+rVV10 left them after a search in PBEsol, and corrected for its size", "program": "VASP 6.6.1, with our DFT code for the band gap and the permittivities, and pydefect 0.10.1 for the correction", "known_error": "Twenty donors' levels were 0.13 eV from measured ones on average, but the eight deeper than 0.1 eV were 0.3 off and the worst 1.2."}, "notes": ["Charges from +1 to −1 were calculated, in a supercell of 70 atoms whose images lie 11.3 Å apart. There, at one mean-value k-point, away from Γ, VASP relaxed eleven defect structures with PBEsol, and then, with r²SCAN+rVV10, the best at each charge that the defect held. A relaxation stops, often at its first step in the second functional, once it is predicted to gain under 4 meV more in the first or 8 meV in the second, and that gain is counted. One that runs out of steps may have up to 50 meV left. The size correction (after Kumagai and Oba) uses a static permittivity of 12.6 to 12.9 by axis, from our DFT code's perturbation theory with r²SCAN. That functional gives this crystal a direct gap of only 0.19 eV, so the permittivity is a rough one, from a coarse k-mesh that avoids the points of high symmetry.", "A shallow level's depth isn't the hybrid's own, since the model takes its mass and permittivity from the study in r²SCAN."], "caution": "Some of these results are doubtful; see the notes after them.", "structure": {"cell": {"a": 4.275, "c": 52.262}, "sites": [["Cd", "3a", 0, 0, 0], ["In", "3a", 0, 0, 0.1996], ["In", "3a", 0, 0, 0.3983], ["In", "3a", 0, 0, 0.6003], ["In", "3a", 0, 0, 0.7988], ["As", "3a", 0, 0, 0.1489], ["As", "3a", 0, 0, 0.5496], ["As", "3a", 0, 0, 0.7481], ["As", "3a", 0, 0, 0.9504], ["S", "3a", 0, 0, 0.3504]], "relaxed_in": "r²SCAN+rVV10", "starting_structure": "a calculated one from the Materials Project"}, "values": {"host_band_gap_eV": 0.47, "stable_charges": [1, 0], "transition_levels": [{"charges": "+1/0", "above_valence_band_eV": 0.47, "below_conduction_band_eV": 0.0, "kind": "shallow donor"}]}, "ground_state": {"method": "r²SCAN+rVV10", "program": "our DFT code", "energy_above_hull_meV_per_atom": 13, "magnetic_order": "none"}, "notes_on_the_results": {"notes": ["VASP then ran HSE06 on two of the defect's structures and on the perfect cell, with the atoms held. Those are the states that were stable in r²SCAN or might become so, and the hybrid hasn't tested any other charge. The valence-band top is the perfect cell's highest level, moved by r²SCAN's step from its k-point to the true top, and the gap of 0.5 eV is HSE06's by our DFT code.", "As the Fermi level rises through the gap, the defect's charge goes from +1 to 0. (+1/0) is shallow: no deeper state of its electron was found, and a hydrogen-like model with a calculated band mass of 0.059 free-electron masses binds it by under 0.01 eV. No negative state was found to be stable in the gap.", "Counting from the valence-band top, the study from r²SCAN+rVV10's energies, in the same gap, has (+1/0) shallow, under 0.01 eV from the conduction-band bottom by a hydrogen-like model.", "At a charge of +1, it has 3 S at 2.65 Å and 1 As at 2.75 Å, where Cd had 1 As at 2.59 Å and 3 S at 2.62 Å.", "In HSE06 some of the charge is in a band at a charge of 0, so that state is left out.", "At a charge of −1 the extra electrons spread widely from each of the search's usual starting structures that settled in PBEsol, whose conduction band lies too low. So four distorted starting structures were relaxed again at a k-point where that band lies 0.28 eV higher. The lowest structure that kept those electrons localised was relaxed in r²SCAN+rVV10 at the usual k-point, and kept them there too.", "These further numbers aren't settled. A state at a charge of 0 isn't counted, since some of the charge is in a band. If it is counted, then by HSE06's own states, at +1 and 0, (+1/0) lies 1.22 eV inside the conduction band. The energy of so spread an electron depends on the cell. At its one k-point, the perfect crystal's lowest empty level lies 1.43 eV above the conduction-band bottom, and the electron gains up to 0.07 eV by exchange with itself.", "With so narrow a gap in r²SCAN the bands are far from parabolic, so the band mass is rough, and so is a shallow level's depth. Only the nearest neighbours are listed, so longer bonds may be left out.", "The remaining notes are on the crystal's structure and ground state.", "In r²SCAN+rVV10, a gap as narrow as this crystal's is often half the real one, or less."]}, "run_times": {"this_property": ["Our DFT code, r²SCAN single point, 2 runs (10 atoms): 8 s (49 k-points) and 16 s (169 k-points) on 4 vCPUs (AMD EPYC).", "Our DFT code, r²SCAN single point with band energies, 4 runs (10 atoms, 100 k-points): from 12 s (bands at 8 k-points) to 32 s (bands at 55 k-points) on 4 vCPUs, summing to 70 s.", "Our DFT code, HSE06 single point (10 atoms, 64 k-points): 59 s on 16 vCPUs (AMD EPYC).", "Our DFT code, HSE06 single point with band energies (10 atoms, 64 k-points, bands at 3 k-points): 1.8 min on 16 vCPUs (AMD EPYC).", "Our DFT code, r²SCAN DFPT permittivity and Born charges with their ground state (10 atoms, 25 k-points): 3.0 min on 4 vCPUs (AMD EPYC 9R45).", "Our DFT code, r²SCAN DFPT Γ-point phonons with their ground state (10 atoms, 25 k-points): 42 min on 4 vCPUs (Intel Xeon 6975P-C).", "pydefect, finite-size charge corrections, 12 runs: 2 to 3 s each on 4 vCPUs (AMD EPYC), summing to 29 s.", "Its runs, timed or not, include those on the perfect crystal, and the semilocal search for the defect's structures."]}}